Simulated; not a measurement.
{"formula": "Nb2SbO6", "space_group": "C2/c", "property": "relaxed structure and formation energy", "method": {"name": "r²SCAN", "program": "dft", "known_error": "On oxides and halides in our tests, it missed measured formation enthalpies by 0.07 eV per atom and volumes by 1% on average. Its competing phases and elements may have used any of our builds. Put on one zero, their energies agreed within 0.13 meV per atom in nine of ten, but about one magnetic run in fifty ended in another state."}, "notes": ["A learned potential took the relaxation's first steps, and DFT finished it. No distortion of lower symmetry was looked for, except any that an order of spins or orbitals brings, so the crystal may be unstable against one.", "The values with spin–orbit coupling rest on a further run, with no atom moved and the spins started along c. All the others leave it out.", "The hull is built from a list of measured and predicted phases of these elements, in the same method. Most of those were relaxed by a learned potential and then loosely by DFT, which in a few left the potential's cell as it was.", "In our tests the cohesive energies of 22 transition metals missed by 0.4 eV per atom on average, and a compound carries its elements' errors in proportion.", "The states at the Fermi level are averaged over about 0.1 eV.", "A label such as O1 counts that element's sites, in the structure's order.", "The formation energy is relative to bcc Nb, rhombohedral Sb and O₂ molecules.", "Our list of phases has no other structure of this formula, so none was compared.", "Without a U, r²SCAN can turn an insulating oxide or halide with moments into a metal.", "r²SCAN can give a metal moments that are too large, or that the real one lacks, and can choose the wrong order."], "caution": "Some of these results are doubtful; see the notes after them.", "values": {"formation_energy_eV_per_atom": -2.45, "energy_above_hull_meV_per_atom": 71, "cohesive_energy_eV_per_atom": 6.06, "band_gap_eV": 0.0, "states_at_fermi_level_per_eV_per_atom": 0.13, "unenhanced_sommerfeld_coefficient_mJ_per_K2_per_mol_of_atoms": 0.32, "density_g_per_cm3": 5.76, "volume_Å3_per_atom": 12.93, "magnetic_order": "ferromagnetic", "kind_of_order_is_decided_in_this_method": false, "net_moment_μB_per_formula_unit": 1.0, "formation_energy_with_spin_orbit_eV_per_atom": -2.447, "band_gap_with_spin_orbit_eV": 0.0, "states_at_fermi_level_with_spin_orbit_per_eV_per_atom": 0.14, "dimensions_of_bonding": 3, "is_polar": false, "nearest_neighbours_Å": {"Nb–O": 1.84, "Sb–O": 2.02}, "neighbours": {"Nb": "6 O at 1.84 to 2.19 Å [NbO₆ octahedron, uneven bonds, angles 79 to 100°]", "Sb": "4 O (2 at 2.02 and 2 at 2.22 Å) [SbO₄, all to one side, with angles of 74, 85, 94 and 150°]", "O1": "2 Sb at 2.02 and 2.22 Å and 1 Nb at 2.06 Å", "O2": "2 Nb at 1.84 and 2.04 Å (143° apart)", "O3": "3 Nb (1 at 2.02, 1 at 2.03 and 1 at 2.19 Å)"}, "shortest_distances_of_other_pairs_Å": {"Nb–Nb": 3.27, "Sb–Sb": 3.38, "Nb–Sb": 3.72}, "lowest_mixture_of_other_formulas": [{"formula": "Nb2O5", "space_group": "C2/c", "share_of_atoms": 0.518, "formation_energy_eV_per_atom": -2.889, "structure_is_from": "the Materials Project"}, {"formula": "NbSbO4", "space_group": "Pna2_1", "share_of_atoms": 0.444, "formation_energy_eV_per_atom": -2.302, "structure_is_from": "the Materials Project"}, {"formula": "Sb", "share_of_atoms": 0.037}], "energy_above_that_mixture_meV_per_atom": 71}, "structure": {"cell": {"a": 16.936, "b": 4.969, "c": 5.531, "beta": 90.8}, "sites": [["Nb", "8f", 0.1731, 0.2443, 0.175], ["Sb", "4e", 0, 0.6957, 0.25], ["O", "8f", 0.067, 0.4199, 0.0819], ["O", "8f", 0.139, 0.0487, 0.437], ["O", "8f", 0.2194, 0.4325, 0.8479]], "relaxed_in": "r²SCAN", "before_relaxation": {"source": "a calculated one from the Materials Project", "space_group": "C2/c", "cell": {"a": 17.173, "b": 5.042, "c": 5.629, "beta": 91.22}, "sites": [["Nb", "8f", 0.173, 0.2447, 0.1714], ["Sb", "4e", 0, 0.6934, 0.25], ["O", "8f", 0.0668, 0.4195, 0.0806], ["O", "8f", 0.1384, 0.0423, 0.429], ["O", "8f", 0.2198, 0.4357, 0.8489]]}}, "notes_on_the_results": {"notes": ["Through its 6 O, Nb shares an edge with 1 Nb, and corners with 6 Nb (Nb–O–Nb 126 to 143°) and 2 Sb. Through its 4 O, Sb shares edges with 2 Sb, and corners with 4 Nb.", "The magnetic order is undecided, since the lowest states are too close to rank with confidence.", "It has no gap, as the valence and conduction bands overlap, by at least 0.31 eV.", "With spin–orbit coupling it has no gap, as the valence and conduction bands, of both spins together, overlap by at least 0.29 eV. Without it there is none, as they overlap by at least 0.31 eV. The two overlaps come from different k-points, so a change in them needn't all be the coupling's."]}, "run_times": {"relaxation_and_ground_state": ["The learned potential PET-MAD, first guess at the structure, which DFT may not use (18 atoms): 11 s on 4 vCPUs (AMD EPYC).", "r²SCAN single point, 2 runs (18 atoms): 12 s (100 k-points, light settings) and 13 s (36 k-points, spin-polarised) on 4 vCPUs (AMD EPYC).", "r²SCAN single point, 16 runs (spin-polarised): from 5 s (18 atoms, 100 k-points, light settings) to 56 s (36 atoms, 240 k-points) on 16 vCPUs, summing to 4.7 min.", "r²SCAN relaxation, 4 runs (spin-polarised): from 43 s (18 atoms, 196 k-points, 8 steps) to 2.5 min (36 atoms, 96 k-points, 9 steps) on 16 vCPUs (AMD EPYC), summing to 6.7 min.", "r²SCAN single point with band energies, 4 runs (18 atoms, 480 k-points, spin-polarised): from 28 s (bands at 60 k-points) to 41 s (bands at 276 k-points) on 16 vCPUs (AMD EPYC), summing to 2.2 min.", "r²SCAN single point with density of states (18 atoms, 100 k-points, 800-point k-mesh for the density of states, spin-polarised): 18 s on 16 vCPUs (AMD EPYC).", "r²SCAN+SOC single point with density of states (18 atoms, 100 k-points, 800-point k-mesh for the density of states): 75 s on 16 vCPUs (AMD EPYC).", "r²SCAN+SOC single point with band energies (18 atoms, 100 k-points, bands at 19 k-points): 59 s on 16 vCPUs (AMD EPYC).", "Together these used 4.4 vCPU-hours."]}}